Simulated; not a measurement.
{"material": "amorphous Ni₈₂B₆P₆Si₆", "nominal_atomic_percent": {"B": 6.0, "Ni": 82.0, "P": 6.0, "Si": 6.0}, "how_its_cells_were_made": "The learned potential PET-MAD-S 1.6 cooled 6 melts of about 100 atoms (starting temperature 2400 to 2600 K) at 67 to 71 K/ps, with its pressure corrected to DFT's, to 45% of their starting temperature, and then to 300 K in a few ps. VASP, in r²SCAN at one k-point, with collinear spin from a ferromagnetic start, then relaxed each glass's atoms and volume at 0 K. So fast a quench leaves more disorder than a real glass has, and the composition may really crystallise or unmix.", "cell": "Number 3 of 6. One cell's values scatter about the glass's.", "atoms_in_the_cell": {"B": 6, "Ni": 82, "P": 6, "Si": 6}, "structure": {"method": "A learned potential's quench, relaxed in r²SCAN by VASP.", "cubic_cell_side_angstrom": 10.157, "positions_angstrom": {"B": [[9.6, 7.22, 6.81], [6.93, 2.98, 4.64], [1.27, 1.49, 5.71], [2.72, 0.99, 0.32], [9.77, 9.97, 0.89], [4.8, 8.36, 1.71]], "Ni": [[6.83, 7.5, 5.49], [7.34, 2.4, 6.54], [8.47, 8.74, 7.24], [5.38, 8.44, 9.91], [4.1, 1.77, 3.01], [5.44, 7.75, 3.51], [0.86, 5.08, 4.64], [5.15, 5.97, 7.59], [4.85, 5.97, 5.07], [7.29, 10.15, 5.56], [6.82, 0.41, 8.04], [9.56, 4.57, 2.69], [6.23, 8.16, 7.74], [6.88, 6.44, 9.32], [1.83, 4.97, 2.33], [9.22, 9.87, 2.83], [7.28, 3.9, 2.83], [9.05, 4.1, 6.93], [4.27, 0.29, 9.05], [7.79, 6.75, 3.25], [5.1, 3.74, 4.08], [0.63, 5.68, 7.37], [9.3, 7.97, 1.28], [9.68, 2.02, 2.38], [8.69, 2.34, 8.62], [3.15, 2.28, 5.42], [2.85, 4.45, 7.76], [3.64, 8.34, 8.11], [1.93, 10.01, 9.08], [6.4, 2.37, 9.46], [2.68, 6.69, 4.05], [4.96, 9.87, 6.54], [9.1, 8.37, 4.87], [5.64, 0.02, 3.46], [3.14, 8.4, 0.38], [1.12, 3.4, 6.41], [0.6, 3.72, 8.81], [6.2, 6.86, 1.31], [2.86, 6.57, 6.68], [3.33, 8.94, 3.02], [5.52, 1.68, 5.23], [4.21, 4.26, 1.84], [4.18, 2.38, 0.42], [4.44, 6.07, 9.9], [6.23, 4.46, 0.54], [8.23, 0.94, 0.61], [2.64, 2.22, 8.73], [8.37, 3.32, 0.7], [2.27, 6.47, 9.11], [0.9, 7.25, 5.52], [0.6, 9.69, 6.09], [2.09, 2.24, 1.82], [1.0, 2.83, 4.05], [1.59, 7.34, 1.84], [7.87, 6.26, 7.24], [4.96, 3.9, 6.47], [3.83, 6.61, 1.97], [7.57, 1.49, 3.54], [8.98, 5.94, 5.22], [1.83, 0.64, 3.94], [2.72, 0.51, 6.95], [6.18, 1.96, 1.7], [2.58, 4.34, 0.05], [1.0, 8.68, 3.69], [8.27, 5.75, 1.04], [8.88, 3.43, 4.66], [2.87, 8.69, 5.5], [0.52, 1.53, 0.04], [0.41, 5.76, 0.35], [1.14, 8.12, 7.74], [2.98, 4.62, 5.36], [9.7, 9.83, 9.01], [6.88, 9.13, 1.7], [4.83, 1.97, 7.58], [1.49, 9.94, 1.52], [9.55, 1.16, 4.92], [0.59, 1.46, 7.64], [4.4, 0.13, 1.29], [6.83, 4.23, 8.07], [7.7, 8.78, 9.65], [6.95, 4.8, 5.44], [9.32, 7.16, 8.93]], "P": [[7.37, 8.91, 3.78], [3.87, 0.28, 4.68], [6.21, 0.34, 0.03], [4.72, 7.72, 6.24], [8.79, 0.75, 7.01], [2.96, 3.56, 3.48]], "Si": [[5.78, 5.54, 3.0], [0.51, 3.59, 0.97], [10.1, 6.71, 3.23], [4.68, 3.95, 8.97], [8.77, 4.89, 9.12], [0.9, 8.17, 10.02]]}}, "density": {"method": "The volume that VASP's r²SCAN gave after the learned potential's quench.", "known_error": "Against 31 measured amorphous metals it was 3% high on average, and its root-mean-square error in a change was 9%.", "g_per_cm3": 8.29}}